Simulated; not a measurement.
{"formula": "Y2MgSn2", "space_group": "Immm", "property": "band gap", "method": {"name": "HSE06, without phonons or spin–orbit coupling", "program": "dft", "known_error": "In our tests HSE06 closed several narrow gaps, of up to 0.3 eV, and an optical one of 0.75 eV. A zero can also be false where the real crystal has a lower symmetry."}, "caution": "Some of these results are doubtful; see the notes after them.", "structure": {"cell": {"a": 4.542, "b": 6.47, "c": 9.041}, "sites": [["Y", "4i", 0, 0, 0.2992], ["Mg", "2b", 0, 0.5, 0.5], ["Sn", "4g", 0, 0.2723, 0]], "relaxed_in": "r²SCAN", "starting_structure": "a calculated one from the Alexandria database"}, "values": {"band_gap_eV": 0.0}, "ground_state": {"method": "r²SCAN", "program": "dft", "energy_above_hull_meV_per_atom": 82, "band_gap_eV": 0.0, "band_gap_with_spin_orbit_eV": 0.0, "magnetic_order": "ferromagnetic"}, "notes_on_the_results": {"notes": ["Neither spin has a gap at the Fermi level in HSE06.", "The moments change markedly in HSE06: one on Y is 0.00 μB, against 0.23 μB in r²SCAN.", "The remaining notes are on the crystal's structure and ground state.", "Another structure of this formula, one built by analogy with a form of Y₂MgGe₂, in space group P4/mbm, lies 68 meV per atom below the crystal.", "DFT often gives a metal weak moments that the real one lacks, so this one's may not be real."]}, "run_times": {"this_property": ["HSE06 single point with band energies (5 atoms, 135 k-points, bands at 12 k-points, spin-polarised): 59 s on 16 vCPUs (Intel Xeon)."]}}